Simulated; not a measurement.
{"formula": "LaYS3", "space_group": "Pnma", "property": "effective masses", "method": {"name": "r²SCAN without spin–orbit coupling or phonons, as the bare bands' conductivity masses, averaged over each edge's carriers at 300 K", "program": "The DFT code and BoltzTraP2 26.3.1", "known_error": "In our tests against HSE06 with spin–orbit coupling, r²SCAN's mean masses were 8% off for the electrons of 12 semiconductors and 13% off for the holes of nine, which were mostly too light."}, "notes": ["A carrier's mass is the harmonic mean over directions.", "The distance to the next band is the least at one k-point, among the states within 0.1 eV of the edge.", "Coordinates of k are in the reciprocal axes of the conventional cell.", "The remaining notes are on the crystal's structure and ground state.", "The gap in r²SCAN is typically 20 to 30% too narrow, by our tests."], "caution": "The crystal's structure or ground state is in some doubt; see the notes after the results.", "structure": {"cell": {"a": 7.493, "b": 4.056, "c": 15.453}, "sites": [["La", "4c", 0.1425, 0.25, 0.1999], ["Y", "4c", 0.2716, 0.25, 0.9565], ["S", "4c", 0.0127, 0.25, 0.3961], ["S", "4c", 0.1517, 0.25, 0.7851], ["S", "4c", 0.372, 0.25, 0.5599]], "relaxed_in": "r²SCAN", "starting_structure": "a calculated one from the Alexandria database"}, "values": {"electron_mass_mₑ": 0.48, "electron_masses_by_direction_mₑ": {"along b": 0.45, "along c": 0.5, "along a": 0.51}, "electron_density_of_states_mass_mₑ": 0.47, "effective_density_of_conduction_states_at_300_K_per_cm3": 8.2e+18, "conduction_bottom_at": "Γ", "distance_to_the_next_conduction_band_eV": 0.47, "hole_mass_mₑ": 1.1, "hole_masses_by_direction_mₑ": {"along a": 0.87, "along b": 1.1, "along c": 1.4}, "hole_density_of_states_mass_mₑ": 2.3, "effective_density_of_valence_states_at_300_K_per_cm3": 8.5e+19, "valence_top_at": "near k = (0.42, 0, 0)", "distance_to_the_next_valence_band_eV": 0.0}, "ground_state": {"method": "r²SCAN", "program": "dft", "energy_above_hull_meV_per_atom": 8, "magnetic_order": "none"}, "notes_on_the_results": {"notes": ["The valence band comes within 0.02 eV of its top at Γ too.", "The remaining notes are on the crystal's structure and ground state.", "The crystal lies 8 meV per atom above another structure of this formula, one from the Materials Project in space group P2_1/m."]}, "run_times": {"this_property": ["r²SCAN single point with band energies, 6 runs (20 atoms, 24 k-points): from 12 s (bands at 32 k-points) to 30 s (bands at 320 k-points) on 16 vCPUs (AMD EPYC), summing to 2.5 min.", "BoltzTraP2, band interpolation and Boltzmann transport (20 atoms, 6 bands, 598 irreducible k-points): 13 s on 4 vCPUs (AMD EPYC).", "Together these used 40 vCPU-minutes."]}}